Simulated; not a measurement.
{"material": "amorphous SiO₂/largely crystalline HfO₂ with an oxide layer of 75% Lu and 25% P", "family": "dipole layers between amorphous silica and largely crystalline hafnia", "design": {"dopant": "Lu", "codopant": "P", "share": 25}, "added_cations_1e14_per_cm2": {"Lu": 5.44, "P": 1.81}, "method": "Learned potentials made this structure. NEP89 quenched the two films, and PET-MAD relaxed them, and then, with every mass set to 25 u, melted the middle of the stack at 5000 K, held it at 3200 K for 4.5 ps, cooled it to 1400 K in 9 ps and then to 100 K, and relaxed it. r²SCAN at 500 eV (PAW, Γ point, dipole correction) then relaxed it for up to 12 steps, towards 0.12 eV/Å. Atoms tagged 0 stayed where the potentials put them, and those tagged 2 moved as one body. The undoped stacks' and crystalline oxides' values were calculated beforehand in the DFT code, with the same PAW files. A threshold shift is the vacuum step of a blank, which is the same stack with a layer of HfO₂, less this stack's. In trials with P alone, no chain of bonds joined the silica to the hafnia in 3 of 16 cells. The shift of such a cell is that of two separate faces with the oxide between them, and not of a bonded gate stack.", "check_against_measurements": "This method missed its check: for six elements, differences between mean shifts were 0.32 V off, where 0.25 was allowed and predicting no change gives 0.44. That supports a large change's direction, and not its size. The other quantities are unchecked. No measured shift was compared for Lu. No measured shift was compared for P.", "limits": "There is no silicon channel, gate metal or fixed charge, and the layer was put at the interface by hand. The potentials have no explicit long-range electrostatics. PET-MAD's energies favour large dipoles more than r²SCAN's do, so it probably exaggerates differences between layers. The slab's free faces can set its gap. The melt's height is fixed by an assumed volume for each oxide, which the added thickness mostly repeats.", "note": "This is one small glass. Its step scatters from glass to glass by 0.6 to 1.2 V, depending on the layer, so only the mean of many is a prediction. A state's shares are as the DFT code divides it among the atoms, and another division would give other shares.", "zero_of_the_shifts": "The blank only adds HfO₂ to HfO₂, which should shift nothing, yet its vacuum step lies 0.26 ± 0.05 V from that of the stack with no layer, for an unknown cause. So the zero of these shifts is unsure by about that much, and those from the blank were mostly more negative than the measured ones.", "threshold_shift_of_all_cells_V": {"mean": -0.301, "standard_error": 0.088, "cells": 125, "mean_from_the_stack_with_no_layer": -0.046}, "r2SCAN": {"vacuum_step_hafnia_less_silica_eV": -1.491, "slab_gap_eV": 4.047, "highest_filled_state_shares": {"O": 0.94, "Si": 0.0, "Hf": 0.05, "Lu": 0.01, "P": 0.0}, "lowest_empty_state_shares": {"O": 0.44, "Si": 0.0, "Hf": 0.54, "Lu": 0.01, "P": 0.0}, "threshold_shift_V": -0.127, "largest_force_left_eV_per_angstrom": 0.589, "dopants": {"Lu": {"effective_coordination_number": 5.49, "oxygen_bond_angstrom": 2.237, "share_of_its_oxygens_on_Si": 0.37, "share_of_its_oxygens_on_Hf": 0.59}, "P": {"effective_coordination_number": 3.98, "oxygen_bond_angstrom": 1.541, "share_of_its_oxygens_on_Si": 0.0, "share_of_its_oxygens_on_Hf": 0.5}}, "Si_O_Si_bridges": 43, "oxygens_on_one_Si": 10, "O_O_bonds": 0}, "structure_from_the_learned_potentials": {"cell_angstrom": [10.5, 10.5, 29.0], "elements": "O O O O Si O Si O O O O O Si O O Si Si Si O Si Si O O O Si O Si O O Si O O O Si O O O O O Si Si O O Si O O O O O Si Si O O O O O O Si Si O Si O O O Si Si O O Si O O Si O O Hf Hf O O O O O O O O O Hf Hf O Hf O Hf Hf Hf Hf O O Hf O Hf O O O O O O O O Hf Hf O Hf Hf Hf O O O Hf O O O O O O Hf O Hf O O O O O O Hf Hf O O O Hf O O O O Hf Hf O Lu O O Lu Lu O O O Lu Lu O O O P Lu O P O O O O", "tags": "1011000011011110101110010000111011011111000100010111010000001110010100101121121211222112121112222122121112122222112222212112111112122121111222121111111111111111111111", "positions_angstrom": [[3.36, 2.259, 10.671], [8.443, 6.073, 7.693], [7.774, 7.281, 14.488], [4.802, 9.736, 11.549], [9.724, 2.888, 8.174], [2.887, 0.908, 7.878], [4.263, 3.494, 6.846], [10.034, 6.24, 5.683], [0.699, 8.997, 10.07], [9.796, 8.105, 12.325], [4.219, 4.968, 6.179], [9.484, 6.506, 10.226], [3.686, 1.782, 9.115], [5.362, 6.43, 9.971], [3.286, 6.71, 12.961], [7.697, 0.242, 5.704], [9.142, 3.702, 13.185], [8.454, 5.959, 6.059], [1.551, 9.676, 12.438], [2.561, 6.268, 11.573], [6.213, 5.399, 10.88], [3.634, 6.554, 8.041], [2.22, 6.694, 5.877], [5.393, 7.955, 14.181], [1.938, 1.7, 6.792], [7.77, 4.581, 5.469], [6.352, 8.117, 5.963], [4.83, 7.526, 5.819], [7.503, 4.946, 9.963], [5.234, 9.923, 10.028], [9.586, 0.076, 11.386], [3.028, 2.708, 6.09], [8.918, 8.796, 8.788], [8.836, 5.468, 9.149], [8.655, 2.882, 6.986], [9.419, 1.944, 9.492], [4.473, 8.831, 9.083], [2.906, 4.832, 10.963], [5.345, 4.085, 11.309], [9.805, 1.699, 11.071], [7.491, 9.409, 8.347], [9.236, 10.458, 5.26], [0.541, 7.594, 7.777], [0.212, 9.407, 11.568], [6.641, 9.567, 5.231], [3.904, 3.24, 8.438], [10.012, 4.357, 8.809], [6.818, 9.73, 9.768], [6.643, 8.289, 7.546], [4.135, 7.293, 9.369], [6.398, 6.697, 13.786], [0.778, 1.951, 11.64], [7.672, 0.173, 7.338], [1.01, 6.303, 11.904], [0.144, 10.117, 7.545], [0.609, 8.67, 5.376], [5.844, 3.1, 6.675], [0.024, 8.908, 8.625], [0.727, 7.261, 6.177], [7.322, 1.73, 5.151], [9.945, 6.484, 11.768], [8.013, 3.814, 14.346], [2.961, 7.388, 10.492], [1.306, 0.767, 5.62], [0.179, 10.134, 5.915], [3.774, 3.585, 11.551], [0.671, 2.4, 7.593], [5.716, 5.408, 14.565], [3.73, 6.478, 6.443], [7.495, 7.1, 5.417], [4.974, 0.866, 9.353], [7.357, 3.101, 6.058], [9.915, 0.181, 18.014], [4.807, 8.609, 20.114], [7.36, 7.091, 23.42], [0.766, 3.404, 19.613], [7.623, 5.161, 19.737], [8.508, 1.841, 23.848], [4.254, 0.121, 18.754], [8.834, 3.592, 22.035], [7.856, 4.618, 16.873], [10.222, 8.774, 20.239], [3.258, 5.337, 23.846], [0.86, 3.588, 21.843], [0.821, 8.84, 23.801], [0.511, 0.133, 19.621], [0.984, 7.299, 19.703], [8.509, 8.839, 23.849], [6.497, 3.366, 19.784], [6.109, 3.593, 21.836], [9.351, 8.821, 14.503], [4.015, 5.318, 18.298], [3.72, 8.756, 18.363], [7.36, 3.591, 23.422], [3.264, 8.844, 23.845], [6.068, 8.842, 23.79], [4.7, 8.843, 22.315], [2.575, 4.048, 18.872], [9.952, 8.841, 22.326], [3.263, 1.841, 23.844], [6.523, 9.793, 17.812], [3.579, 3.591, 22.027], [10.133, 3.72, 17.931], [1.838, 1.651, 19.349], [5.137, 7.179, 17.876], [3.584, 7.092, 22.035], [8.144, 9.546, 15.864], [4.699, 1.843, 22.315], [7.363, 0.09, 23.422], [0.819, 1.842, 23.803], [9.951, 1.842, 22.327], [2.113, 3.59, 23.425], [6.058, 10.483, 19.725], [1.849, 9.157, 18.958], [8.832, 7.094, 22.03], [6.063, 5.342, 23.792], [2.113, 7.091, 23.426], [6.11, 7.09, 21.834], [0.862, 7.094, 21.841], [5.04, 5.34, 20.081], [3.583, 0.094, 22.028], [5.014, 1.968, 20.245], [5.454, 3.556, 18.138], [2.118, 0.09, 23.427], [0.245, 6.791, 17.757], [6.474, 7.215, 19.692], [4.107, 9.507, 16.337], [10.033, 1.897, 20.263], [7.33, 1.552, 19.117], [0.815, 5.345, 23.794], [8.032, 2.069, 16.296], [8.506, 5.344, 23.845], [4.697, 5.34, 22.317], [9.36, 3.525, 15.967], [6.067, 1.844, 23.789], [7.78, 7.176, 17.999], [2.797, 6.846, 18.976], [8.118, 0.46, 17.395], [4.13, 4.488, 16.399], [8.836, 0.091, 22.036], [0.862, 0.09, 21.846], [6.111, 0.09, 21.836], [8.91, 5.564, 18.29], [9.947, 5.344, 22.321], [2.143, 6.305, 16.041], [6.156, 3.598, 15.931], [9.333, 5.243, 12.599], [3.325, 0.242, 14.307], [3.633, 2.085, 18.338], [3.729, 8.934, 13.058], [10.2, 0.007, 14.203], [0.275, 7.866, 15.493], [3.444, 3.498, 13.148], [3.542, 5.181, 14.525], [6.523, 8.185, 16.362], [7.304, 8.907, 20.14], [5.059, 1.399, 15.888], [8.814, 2.678, 11.969], [0.67, 6.577, 16.244], [1.28, 1.208, 13.519], [10.392, 3.112, 14.152], [3.827, 0.472, 15.781], [10.273, 5.436, 15.785], [2.682, 1.148, 16.549], [6.626, 6.272, 12.214], [10.418, 5.454, 20.013]]}, "structure_after_r2SCAN": {"cell_angstrom": [10.5, 10.5, 29.0], "elements": "O O O O Si O Si O O O O O Si O O Si Si Si O Si Si O O O Si O Si O O Si O O O Si O O O O O Si Si O O Si O O O O O Si Si O O O O O O Si Si O Si O O O Si Si O O Si O O Si O O Hf Hf O O O O O O O O O Hf Hf O Hf O Hf Hf Hf Hf O O Hf O Hf O O O O O O O O Hf Hf O Hf Hf Hf O O O Hf O O O O O O Hf O Hf O O O O O O Hf Hf O O O Hf O O O O Hf Hf O Lu O O Lu Lu O O O Lu Lu O O O P Lu O P O O O O", "tags": "1011000011011110101110010000111011011111000100010111010000001110010100101121121211222112121112222122121112122222112222212112111112122121111222121111111111111111111111", "positions_angstrom": [[3.256, 2.157, 10.586], [8.443, 6.073, 7.693], [7.646, 7.097, 14.291], [4.784, 9.765, 11.469], [9.724, 2.888, 8.174], [2.887, 0.908, 7.878], [4.263, 3.494, 6.846], [10.034, 6.24, 5.683], [0.737, 8.981, 10.041], [9.751, 8.054, 12.212], [4.219, 4.968, 6.179], [9.118, 6.502, 10.195], [3.695, 1.756, 9.063], [5.447, 6.35, 9.832], [2.891, 6.585, 12.916], [7.697, 0.242, 5.704], [9.107, 3.671, 13.037], [8.454, 5.959, 6.059], [1.498, 9.607, 12.388], [2.443, 6.2, 11.418], [6.173, 5.196, 10.704], [3.634, 6.554, 8.041], [2.22, 6.694, 5.877], [5.267, 7.753, 13.856], [1.938, 1.7, 6.792], [7.77, 4.581, 5.469], [6.352, 8.117, 5.963], [4.83, 7.526, 5.819], [7.43, 4.671, 9.791], [5.25, 9.948, 9.972], [9.54, 0.024, 11.298], [3.028, 2.708, 6.09], [8.923, 8.804, 8.788], [8.745, 5.378, 9.105], [8.655, 2.882, 6.986], [9.415, 1.896, 9.433], [4.513, 8.826, 9.034], [2.842, 4.759, 10.864], [5.246, 3.93, 11.132], [9.778, 1.646, 11.005], [7.491, 9.409, 8.347], [9.236, 10.458, 5.26], [0.541, 7.594, 7.777], [0.172, 9.376, 11.509], [6.641, 9.567, 5.231], [3.904, 3.24, 8.438], [10.012, 4.357, 8.809], [6.833, 9.729, 9.77], [6.643, 8.289, 7.546], [4.231, 7.28, 9.332], [6.296, 6.482, 13.59], [0.729, 1.895, 11.614], [7.672, 0.173, 7.338], [0.892, 6.347, 11.294], [0.144, 10.117, 7.545], [0.609, 8.67, 5.376], [5.844, 3.1, 6.675], [0.024, 8.908, 8.625], [0.727, 7.261, 6.177], [7.322, 1.73, 5.151], [9.86, 6.462, 11.602], [7.906, 3.797, 14.112], [3.166, 7.371, 10.571], [1.306, 0.767, 5.62], [0.179, 10.134, 5.915], [3.682, 3.481, 11.432], [0.671, 2.4, 7.593], [5.516, 5.268, 14.408], [3.73, 6.478, 6.443], [7.495, 7.1, 5.417], [5.019, 0.886, 9.274], [7.357, 3.101, 6.058], [9.664, 0.054, 17.622], [4.588, 8.522, 19.74], [7.158, 6.976, 23.041], [0.601, 3.278, 19.275], [7.421, 5.072, 19.422], [8.306, 1.727, 23.468], [3.97, 0.042, 18.38], [8.632, 3.478, 21.656], [7.622, 4.367, 16.694], [10.008, 8.674, 19.864], [3.055, 5.223, 23.466], [0.658, 3.474, 21.463], [0.619, 8.726, 23.421], [0.292, 0.026, 19.209], [0.786, 7.206, 19.362], [8.307, 8.725, 23.469], [6.344, 3.239, 19.432], [5.906, 3.479, 21.456], [9.195, 8.74, 14.264], [3.804, 5.204, 18.007], [3.496, 8.656, 18.002], [7.158, 3.476, 23.042], [3.061, 8.73, 23.465], [5.865, 8.728, 23.41], [4.497, 8.729, 21.935], [2.423, 3.921, 18.641], [9.749, 8.727, 21.946], [3.06, 1.727, 23.464], [6.234, 9.658, 17.446], [3.377, 3.476, 21.648], [9.966, 3.596, 17.628], [1.588, 1.531, 18.788], [4.908, 7.046, 17.506], [3.382, 6.977, 21.656], [7.873, 9.45, 15.508], [4.497, 1.728, 21.935], [7.161, -0.025, 23.042], [0.616, 1.728, 23.423], [9.749, 1.728, 21.948], [1.911, 3.475, 23.045], [5.787, 10.384, 19.346], [1.636, 9.04, 18.599], [8.63, 6.98, 21.65], [5.86, 5.227, 23.413], [1.911, 6.976, 23.046], [5.908, 6.975, 21.454], [0.66, 6.979, 21.462], [4.829, 5.261, 19.748], [3.38, -0.021, 21.648], [4.826, 1.862, 19.861], [5.29, 3.489, 17.825], [1.915, -0.024, 23.047], [0.012, 6.737, 17.474], [6.27, 7.105, 19.332], [3.779, 9.407, 15.973], [9.851, 1.772, 19.893], [7.125, 1.417, 18.747], [0.613, 5.231, 23.414], [7.754, 1.897, 15.919], [8.303, 5.229, 23.465], [4.494, 5.226, 21.937], [9.149, 3.325, 15.768], [5.865, 1.729, 23.409], [7.57, 7.039, 17.627], [2.584, 6.739, 18.615], [7.85, 0.311, 17.044], [3.803, 4.172, 16.178], [8.633, -0.024, 21.656], [0.659, -0.024, 21.466], [5.908, -0.024, 21.456], [8.719, 5.452, 17.968], [9.745, 5.23, 21.941], [1.82, 6.006, 15.78], [5.97, 3.436, 15.661], [9.456, 5.2, 12.511], [3.422, 0.194, 13.895], [3.44, 2.034, 17.845], [3.607, 8.782, 12.788], [10.125, -0.109, 14.088], [0.118, 7.724, 15.199], [3.355, 3.364, 13.017], [3.314, 5.025, 14.362], [6.331, 8.016, 16.041], [7.077, 8.804, 19.741], [4.796, 1.303, 15.802], [8.764, 2.655, 11.829], [0.388, 6.427, 15.975], [1.254, 1.114, 13.492], [10.296, 3.027, 14.04], [3.626, 0.37, 15.413], [9.846, 5.375, 15.622], [2.357, 1.086, 15.911], [6.612, 5.988, 12.071], [10.204, 5.337, 19.669]]}, "run_times": ["melt and quench of 2 cells with the learned potential PET-MAD, 64 runs (166 atoms): 4,031 to 7,036 s each on 4 vCPUs (AMD EPYC).", "r²SCAN relaxation, 126 runs (166 atoms): 109 to 1,159 s each on 16 vCPUs (AMD EPYC, Intel Xeon).", "HSE06 single point, 4 runs (166 atoms): 487 to 1,197 s each on 16 vCPUs (AMD EPYC, Intel Xeon)."]}